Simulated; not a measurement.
{"formula": "NaRaSc(BO3)2", "space_group": "R-3", "property": "spin–orbit splittings at the band edges", "method": {"name": "r²SCAN with spin–orbit coupling", "program": "dft", "known_error": "In our tests on 11 semiconductors with no atom heavier than tellurium, r²SCAN's split-off energies were typically 5% under the measured ones (in Carrier and Wei, arXiv:cond-mat/0403409), while its gaps are usually too narrow, and its spin splittings have had only one test against measurement (Sakano et al., arXiv:1205.3005)."}, "notes": ["The bands, and so the gap, were made self-consistent with spin–orbit coupling, with no atom moved.", "The crystal has an inversion, which with time reversal keeps every level twofold, so no band's spins are split.", "The remaining notes are on the crystal's structure and ground state.", "Nearly all the compounds of Ra from which the hull is built are copies of like elements' compounds, so a missing competing phase is likelier than usual.", "The gap in r²SCAN is typically 20 to 30% too narrow, by our tests."], "structure": {"cell": {"a": 5.265, "c": 36.039}, "sites": [["Na", "6c", 0, 0, 0.1282], ["Ra", "6c", 0, 0, 0.3976], ["Sc", "3a", 0, 0, 0], ["Sc", "3b", 0, 0, 0.5], ["B", "6c", 0, 0, 0.2024], ["B", "6c", 0, 0, 0.2991], ["O", "18f", 0.0322, 0.5164, 0.3684], ["O", "18f", 0.0353, 0.4692, 0.8684]], "relaxed_in": "r²SCAN", "starting_structure": "a guess, made by putting other elements into another crystal's structure, with its cell estimated from like compounds, by learned potentials and a fit to DFT's volumes"}, "values": {"r²SCAN_gap_without_the_coupling_eV": 4.22, "r²SCAN_gap_with_the_coupling_eV": 4.23, "valence_top_at": "Γ", "conduction_bottom_at": "Γ", "valence_spin_splitting_meV": 0, "valence_spin_splitting_coefficient_α_eV_Å": 0, "conduction_spin_splitting_meV": 0, "conduction_spin_splitting_coefficient_α_eV_Å": 0}, "ground_state": {"method": "r²SCAN", "program": "dft", "energy_above_hull_meV_per_atom": 0, "magnetic_order": "none"}, "notes_on_the_results": {"notes": ["Without the coupling, neither edge is a threefold level that lies clear of the other bands, so no split-off energy is given."]}, "run_times": {"this_property": ["r²SCAN+SOC single point with band energies (22 atoms, 49 k-points, with a search for the band edges over many further k-points): 3.3 min on 16 vCPUs (Intel Xeon)."]}}